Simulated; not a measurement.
{"formula": "Y2MgRhO6", "space_group": "P2_1/c", "property": "band gap", "method": {"name": "HSE06, without phonons or spin–orbit coupling", "program": "dft", "known_error": "In our one test on a magnet of a 4d or 5d metal HSE06's gap was about 2 eV wider than the measured one, and in 44 magnetic insulators of 3d metals it missed by 0.7 eV on average."}, "notes": ["Whether the gap is direct is judged in the zone of the magnetic cell, which is twice as large as the crystal's primitive cell and folds its bands.", "An atomic sphere holds only a third to three quarters of a 4d or 5d ion's spin.", "The remaining notes are on the crystal's structure and ground state.", "r²SCAN can choose the wrong magnetic order, or give one to a crystal that really has none."], "caution": "Some of these results are doubtful; see the notes after them.", "structure": {"cell": {"a": 5.295, "b": 5.64, "c": 9.279, "beta": 125.14}, "sites": [["Y", "4e", 0.2703, 0.0728, 0.7474], ["Mg", "2a", 0, 0, 0], ["Rh", "2d", 0.5, 0, 0.5], ["O", "4e", 0.1378, 0.0404, 0.2537], ["O", "4e", 0.2491, 0.6952, 0.0597], ["O", "4e", 0.3773, 0.2015, 0.0598]], "relaxed_in": "r²SCAN", "starting_structure": "a calculated one from the Open Quantum Materials Database"}, "values": {"band_gap_eV": 1.66, "gap_type": "direct", "least_direct_gap_eV": 1.66, "sizes_of_the_largest_moments_within_atomic_spheres_μB": {"Rh": 0.58}}, "ground_state": {"method": "r²SCAN", "program": "dft", "energy_above_hull_meV_per_atom": 20, "band_gap_eV": 0.27, "magnetic_order": "antiferromagnetic"}, "notes_on_the_results": {"notes": ["HSE06 can hold up moments and open a false gap in a compound of a 4d or 5d metal that is really a metal, as many ruthenates and molybdates are.", "The remaining notes are on the crystal's structure and ground state.", "The ground state leaves out spin–orbit coupling, which is strong on Rh, and can change or remove the moments, and with them the order and any gap."]}, "run_times": {"this_property": ["HSE06 single point with band energies, 2 runs (40 atoms, 16 k-points, spin-polarised): 2.4 min (bands at 2 k-points) and 2.6 min (bands at 5 k-points) on 16 vCPUs (AMD EPYC)."]}}